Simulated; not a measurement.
{"formula": "Ag2Zn5Ga5", "space_group": "C2/m", "property": "relaxed structure and formation energy", "method": {"name": "r²SCAN", "program": "dft", "known_error": "On alloys and other crystals with few anions or none in our tests, it missed measured formation enthalpies by 0.05 eV per atom and volumes by 1.5% on average. Its competing phases and elements may have used any of our builds. Put on one zero, their energies agreed within 0.13 meV per atom in nine of ten, but about one magnetic run in fifty ended in another state."}, "notes": ["The hull is built from a list of measured and predicted phases of these elements, in the same method. Most of those were relaxed by a learned potential and then loosely by DFT, which in a few left the potential's cell as it was.", "In our tests the cohesive energies of 22 transition metals missed by 0.4 eV per atom on average, and a compound carries its elements' errors in proportion.", "The states at the Fermi level are averaged over about 0.1 eV.", "A label such as Zn1 counts that element's sites, in the structure's order.", "The formation energy is relative to fcc Ag, hcp Zn and α-Ga.", "Our list of phases has no other structure of this formula, so none was compared."], "caution": "Some of these results are doubtful; see the notes after them.", "structure": {"cell": {"a": 12.672, "b": 2.872, "c": 10.975, "beta": 90.69}, "sites": [["Ag", "4i", -0.0438, 0, 0.766], ["Zn", "2a", 0, 0, 0], ["Zn", "4i", 0.1376, 0, 0.6404], ["Zn", "4i", 0.3245, 0, 0.9141], ["Ga", "2d", 0, 0.5, 0.5], ["Ga", "4i", 0.1915, 0, 0.4011], ["Ga", "4i", 0.3509, 0, 0.1534]], "relaxed_in": "r²SCAN", "before_relaxation": {"source": "a calculated one from the Alexandria database", "space_group": "C2/m", "cell": {"a": 13.365, "b": 2.903, "c": 11.042, "beta": 103.06}, "sites": [["Ag", "4i", 0.0033, 0, 0.7588], ["Zn", "2a", 0, 0, 0], ["Zn", "4i", 0.1687, 0, 0.6584], ["Zn", "4i", 0.3473, 0, 0.8473], ["Ga", "2d", 0, 0.5, 0.5], ["Ga", "4i", 0.1772, 0, 0.4058], ["Ga", "4i", 0.3207, 0, 0.1007]]}}, "values": {"formation_energy_eV_per_atom": 0.098, "energy_above_hull_meV_per_atom": 123, "cohesive_energy_eV_per_atom": 2.18, "band_gap_eV": 0.0, "states_at_fermi_level_per_eV_per_atom": 0.28, "unenhanced_sommerfeld_coefficient_mJ_per_K2_per_mol_of_atoms": 0.66, "density_g_per_cm3": 7.41, "volume_Å3_per_atom": 16.64, "magnetic_order": "none", "dimensions_of_bonding": 3, "is_polar": false, "nearest_neighbours_Å": {"Ag–Ga": 2.6, "Ag–Zn": 2.62, "Zn–Ga": 2.64}, "neighbours": {"Ag": "5 Ga (1 at 2.60, 2 at 2.96 and 2 at 3.31 Å), 4 Zn (1 at 2.62, 1 at 2.69 and 2 at 2.75 Å) and 2 Ag at 2.87 Å", "Zn1": "2 Ag at 2.62 Å, 6 Zn (4 at 2.80 and 2 at 2.87 Å) and 4 Ga at 2.92 Å [cuboctahedron]", "Zn2": "7 Ga (2 at 2.64, 2 at 2.68 and 3 at 2.72 Å), 1 Ag at 2.69 Å and 2 Zn at 2.87 Å", "Zn3": "3 Ga (1 at 2.64 and 2 at 2.74 Å), 2 Ag at 2.75 Å and 6 Zn (2 at 2.80, 2 at 2.87 and 2 at 3.04 Å)", "Ga1": "4 Zn at 2.72 Å, 6 Ga (2 at 2.87 and 4 at 3.03 Å) and 4 Ag at 3.31 Å", "Ga2": "1 Ag at 2.60 Å, 3 Zn (2 at 2.64 and 1 at 2.72 Å) and 6 Ga (2 at 2.87, 2 at 2.98 and 2 at 3.03 Å)", "Ga3": "7 Zn at 2.64 to 2.92 Å, 2 Ga at 2.87 Å and 2 Ag at 2.96 Å"}, "lowest_mixture_of_other_formulas": [{"formula": "AgZn2", "space_group": "Fd-3m", "share_of_atoms": 0.417, "formation_energy_eV_per_atom": -0.048, "structure_is_by_analogy": true}, {"formula": "Ga", "share_of_atoms": 0.417}, {"formula": "AgZn5", "space_group": "P-62m", "share_of_atoms": 0.167, "formation_energy_eV_per_atom": -0.032, "structure_is_from": "OQMD"}], "energy_above_that_mixture_meV_per_atom": 123}, "notes_on_the_results": {"notes": ["DFT reaches this structure both by itself and after a learned potential has taken the relaxation's first steps. No distortion of lower symmetry was looked for, except any that an order of spins or orbitals brings, so the crystal may be unstable against one.", "The crystal's relaxation moved far from the starting structure.", "No lower state came from starting with parallel spins."]}, "run_times": {"relaxation_and_ground_state": ["The learned potential PET-MAD, first guess at the structure, which DFT may not use (12 atoms): 25 s on 4 vCPUs (Intel Xeon).", "r²SCAN single point, 4 runs (12 atoms): from 18 s (180 k-points, light settings) to 22 s (54 k-points, spin-polarised) on 4 vCPUs (Intel Xeon), summing to 79 s.", "r²SCAN single point, 6 runs (12 atoms): from 7 s (180 k-points, spin-polarised, light settings) to 16 s (480 k-points) on 16 vCPUs (Intel Xeon), summing to 63 s.", "r²SCAN relaxation, 6 runs (12 atoms): from 5 s (80 k-points, 3 steps) to 1.8 min (480 k-points, 18 steps) on 16 vCPUs, summing to 3.6 min.", "r²SCAN single point with band energies (12 atoms, 225 k-points, bands at 315 k-points): 23 s on 16 vCPUs (Intel Xeon).", "Together these used 87 vCPU-minutes."]}}